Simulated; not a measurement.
{"step": "Al(EtCp)(CH3)* → Al(EtCp)* + CH3*", "abbreviations": {"EtCp": "ethylcyclopentadienyl, C7H9"}, "face": "RuAl(100)", "about": "Part of a network of reactions for the thermal atomic layer deposition of RuAl on itself. The slab was cut from the crystal at rev-vdW-DF2's lattice (a = 2.993 Å), and is 8.8 Å thick, with its lowest 57% of atoms held and Al outermost. In rev-vdW-DF2 it had the lowest surface energy of 8 endings of 5 low-index faces that aren't polar, each in its smallest cell, at chemical potentials midway between those of the film's equilibria with its two neighbouring solids. In rev-vdW-DF2's tests of this slab with Cl, CO and an adatom, a finer k-mesh than the energies' moved an energy of adsorption by up to 0.02 eV (0.9%), a wider cell (where the site was the same) by 0.02 eV (0.9%), and more held layers by 0.02 eV (1.2%), where the percentages are of those energies' mean size.", "method": "Plane-wave PAW DFT in our DFT code. rev-vdW-DF2 made the structures and vibrations, from starts that learned potentials proposed, and r²SCAN+rVV10, optB88-vdW and RPBE are single points on those structures. optB88-vdW is close kin to rev-vdW-DF2, so their agreement shows little, and RPBE has no dispersion, so it binds large fragments too weakly. A star marks what is adsorbed. Each fragment is alone in its cell on a clean face, where a film that grows is crowded and rough. Energies are electronic, with no zero-point energy unless they say so. The slab is Al48Ru36, with its lowest 48 atoms held, in a cell of 1.07 nm² by 30 Å, with a dipole correction. Its k-mesh is 2×2 shifted for structures and 3×3 for energies, which are extrapolated from a Gaussian smearing of 0.2 eV. Each energy had a search for lower electronic states. rev-vdW-DF2's also tested for a magnet, and the other methods have spin only where it found one. Wavenumbers are with the slab held still, so by the reduced mass the stretch of a bond to one of its atoms is too low, by up to about half where that atom is much the lighter. Reactants and products are each at their lowest found, and apart, from runs that aren't among those timed here. Atoms count as bonded within 1.22 times the sum of their covalent radii plus 0.1 Å, and hollows of different stacking aren't told apart.", "search": "The learned potential PET-MAD began 54 scans and 120 guesses with the bonds half made, and refined the lowest, which it also tried at 72 other places. Another learned potential climbed from 32 copies of the lowest tops. DFT tried 4 of the lowest paths, and a lower one may exist. Moves between sites and conformers are taken to be faster than the step. One calculator jumped between all these structures, which is the likely cause of any warning on its trajectory's energy. This is a second and harder search, whose top is given in place of the first one's.", "known_errors": ["Against 15 barriers of small molecules on Ru, Rh, Ir and NiAl, derived from measurements (three are those of functionals that match molecular beams, one of them RPBE), the mean absolute error was 0.41 eV (46% of the mean size) in rev-vdW-DF2, 0.50 (55%) in r²SCAN+rVV10, 0.35 (39%) in optB88-vdW and 0.16 (18%) in RPBE. On average rev-vdW-DF2 put the 7 from the gas 0.56 eV (77%) too low, the 5 splittings on the surface 0.29 eV (31%) too low and the 3 recombinations 0.28 eV (22%) too high. In rev-vdW-DF2, 29 differences between them of over 0.2 eV (0.87 on average) were 58% off, and 86% had the right sign. So rev-vdW-DF2 missed our pass mark (0.2 eV and 25%, with differences under 50% off and 85% right in sign). RPBE met it. Trends between faces are barely tested. No measured case had a halogen, a precursor or a large ligand, or was on Mo or a silicide.", "In all 26 whole reactions that were checked against tabulated enthalpies (of metal halides, carbonyls and RuO₄), all four methods put the way from the gaseous precursor to the film too far uphill, by a mean 1.6 to 1.9 eV a molecule (47% to 57% of the mean size). Their spread doesn't show this error, and how it's shared among the steps is unknown.", "A random 162 steps were searched again on PET-MAD alone, about three times as hard and from another seed. In rev-vdW-DF2 its top was over 0.1 eV lower (about 14% of a typical barrier) in 24, and that much higher in 11. Only 10 of the lower ones were converged saddles that lead to the products, and those were at most 0.5 eV lower.", "As a test of the program alone, VASP made r²SCAN+rVV10 single points on the same structures for 1099 steps of smaller fragments without spin. Its barriers differed from our DFT code's by a mean 0.004 eV (0.6% of their mean size), and by at most 0.03."], "outcome": "The top is a saddle that was converged on DFT's forces, with a negative curvature along its mode. DFT relaxations from its two sides gave the structures before and after it. Those could stop at 0.05 eV/Å, so either may be a shelf and no true minimum.", "top_above_the_reactants_eV": {"rev-vdW-DF2": 0.62, "r²SCAN+rVV10": 0.76, "optB88-vdW": 0.57, "RPBE": 0.2, "range": "0.56 eV, 104% of their mean size (0.19 eV without RPBE)"}, "reaction_energy_eV": {"rev-vdW-DF2": 0.5, "r²SCAN+rVV10": 0.52, "optB88-vdW": 0.44, "RPBE": -0.01, "range": "0.53 eV, 144% of their mean size (0.08 eV without RPBE)", "signs": "too near zero to tell"}, "rates": {"about": "By transition-state theory, at kT/h over the highest in free energy of the top and the two sides, with no tunnelling, diffusion or count of equivalent paths. Where two fragments meet, a constant is per site, and is to be multiplied by both coverages. The adsorbate's atoms vibrate harmonically on a rigid slab, with imaginary modes and those under 50 cm⁻¹ raised to that, which understates the entropy of what is loosely bound.", "°C": [200, 300, 400], "forward": {"rev-vdW-DF2_zero_point_change_to_the_top_eV": 0.01, "rev-vdW-DF2_prefactor_over_the_top_at_300_°C_per_s": "8.8e+13", "log10_rate_constant_per_s": {"rev-vdW-DF2": [7.2, 8.4, 9.3], "r²SCAN+rVV10": [5.7, 7.2, 8.3], "optB88-vdW": [7.8, 8.9, 9.7], "RPBE": [11.6, 12.1, 12.4], "range": [5.9, 4.9, 4.1], "range_without_RPBE": [2.1, 1.7, 1.4]}}, "backward": {"rev-vdW-DF2_zero_point_change_to_the_top_eV": -0.04, "rev-vdW-DF2_prefactor_over_the_top_at_300_°C_per_s": "2.0e+12", "log10_rate_constant_per_s": {"rev-vdW-DF2": [11.5, 11.7, 11.8], "r²SCAN+rVV10": [10.2, 10.6, 10.8], "optB88-vdW": [11.3, 11.5, 11.7], "RPBE": [10.5, 10.8, 11.1], "range": [1.3, 1.1, 1.0], "range_without_RPBE": [1.3, 1.1, 1.0]}}}, "in_rev-vdW-DF2": {"apart": {"Al(EtCp)(CH3)*": "Al to 4 Al and 1 Ru; C to 1 Al (×3)", "Al(EtCp)*": "Al to 4 Al and 1 Ru", "CH3*": "C to 1 Al"}, "along_the_path": {"before": {"eV_against_the_top_on_the_structures_mesh": 0.0, "parting_Al1–C2_Å": 2.18, "bonded": "Al to 2 Al; C to 1 Al"}, "top": {"eV_against_the_top_on_the_structures_mesh": 0.0, "parting_Al1–C2_Å": 2.34, "bonded": "Al to 2 Al; C to 1 Al"}, "after": {"eV_against_the_top_on_the_structures_mesh": -0.22, "parting_Al1–C2_Å": 3.6, "bonded": "Al to 1 Al; C to 1 Al"}}, "at_the_top": {"bonds_to_the_slab_Å": {"Al1–Al(s)": [2.56, 3.04], "C2–Al(s)": [2.17]}, "own_bonds_Å": {"Al1–C2": 2.34, "C6–C10": 1.53, "C10–C13": 1.5, "Al1–C14": 2.51, "C13–C14": 1.42, "Al1–C16": 2.23, "C14–C16": 1.43, "Al1–C18": 2.23, "C16–C18": 1.43, "Al1–C20": 2.49, "C13–C20": 1.42, "C18–C20": 1.42}, "bader_charge_e": -0.89, "bader_charges_e": {"Al1": 0.82, "C2": -0.84, "C6": 0.02, "C10": 0.06, "C13": -0.07, "C14": -0.17, "C16": -0.31, "C18": -0.29, "C20": -0.15}, "work_function_eV": {"clean": 3.36, "with_it": 3.27}, "largest_move_of_a_slab_atom_Å": 0.24, "wavenumbers_cm-1": "28i 27 44 51 64 87 102 127 146 192 197 208 232 236 317 344 395 423 478 557 586 614 643 752 754 781 816 841 848 900 970 1011 1035 1039 1049 1054 1175 1199 1217 1240 1305 1347 1353 1358 1381 1385 1395 1415 1433 1444 1486 2830 2837 2896 2908 2951 2976 2985 3002 3076 3116 3120 3141", "structure_Å": "Al1 0.00 0.00 2.43; C2 -1.46 1.83 2.39; H3 -0.70 2.22 3.09; H4 -2.21 1.27 2.97; H5 -2.00 2.76 2.09; C6 2.22 -4.21 3.61; H7 1.84 -4.61 4.56; H8 3.21 -4.66 3.41; H9 1.54 -4.56 2.81; C10 2.31 -2.68 3.64; H11 3.03 -2.36 4.41; H12 2.73 -2.33 2.67; C13 0.99 -2.00 3.88; C14 -0.25 -2.33 3.30; H15 -0.46 -3.20 2.67; C16 -1.22 -1.36 3.69; H17 -2.29 -1.40 3.48; C18 -0.56 -0.42 4.54; H19 -1.03 0.41 5.07; C20 0.80 -0.82 4.64; H21 1.58 -0.29 5.18; Al(s) -1.32 1.63 0.24; Al(s) 1.18 -0.03 0.16"}}, "run_times": ["a search for a fragment's poses with the learned potential PET-MAD (105 atoms): 4,489 s on 16 vCPUs (AMD EPYC 9755).", "a search for a step's saddles with the learned potential PET-MAD (105 atoms): 4,731 s on 16 vCPUs (AMD EPYC 9755).", "rev-vdW-DF2 search for a saddle and its ends in our DFT code, with the learned potential PET-MAD choosing the steps, 2 runs (105 atoms): 692 to 949 s each on 16 vCPUs (AMD EPYC).", "rev-vdW-DF2 relaxation of a slab in our DFT code (84 atoms): 28 s on 16 vCPUs (AMD EPYC).", "rev-vdW-DF2 single point on a slab in our DFT code, with a search for lower electronic states, 3 runs (84 to 105 atoms): 17 to 436 s each on 16 vCPUs (AMD EPYC, Intel Xeon 6975P-C).", "r²SCAN+rVV10 single point on a slab in our DFT code, with a search for lower electronic states, 2 runs (84 to 105 atoms): 123 to 238 s each on 16 vCPUs (AMD EPYC, Intel Xeon 6975P-C).", "optB88-vdW single point on a slab in our DFT code, with a search for lower electronic states, 2 runs (84 to 105 atoms): 52 to 115 s each on 16 vCPUs (AMD EPYC, Intel Xeon Platinum 8488C).", "RPBE single point on a slab in our DFT code, with a search for lower electronic states, 2 runs (84 to 105 atoms): 26 to 57 s each on 16 vCPUs (AMD EPYC, Intel Xeon 6975P-C).", "searches for saddles and their ends with a learned potential, and not DFT (105 atoms): 9 s on one shared H100.", "rev-vdW-DF2 force constants of an adsorbate by finite differences in our DFT code, 4 runs (105 atoms): 590 to 1,128 s each on 16 vCPUs (Intel Xeon 6975P-C, Intel Xeon Platinum 8375C)."]}